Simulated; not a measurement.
{"formula": "MgAgSb", "space_group": "Pnma", "property": "relaxed structure and formation energy", "method": {"name": "r²SCAN", "program": "dft", "known_error": "On compounds other than oxides and halides in our tests, it missed measured formation enthalpies by 0.06 eV per atom and volumes by 1.6% on average. Its competing phases and elements may have used any of our builds. Put on one zero, their energies agreed within 0.13 meV per atom in nine of ten, but about one magnetic run in fifty ended in another state."}, "notes": ["A learned potential took the relaxation's first steps, and DFT finished it. No distortion of lower symmetry was looked for, except any that an order of spins or orbitals brings, so the crystal may be unstable against one.", "The values with spin–orbit coupling rest on a further run, with no atom moved. All the others leave it out.", "The hull is built from a list of measured and predicted phases of these elements, in the same method. Most of those were relaxed by a learned potential and then loosely by DFT, which in a few left the potential's cell as it was.", "In our tests the cohesive energies of 22 transition metals missed by 0.4 eV per atom on average, and a compound carries its elements' errors in proportion.", "The states at the Fermi level are averaged over about 0.1 eV.", "The formation energy is relative to hcp Mg, fcc Ag and rhombohedral Sb."], "structure": {"cell": {"a": 7.605, "b": 4.408, "c": 8.027}, "sites": [["Mg", "4c", 0.0457, 0.25, 0.2073], ["Ag", "4c", 0.1015, 0.25, 0.5677], ["Sb", "4c", 0.2243, 0.25, 0.8963]], "relaxed_in": "r²SCAN", "before_relaxation": {"source": "a calculated one from the Open Quantum Materials Database", "space_group": "Pnma", "cell": {"a": 7.519, "b": 4.388, "c": 8.141}, "sites": [["Mg", "4c", 0.0585, 0.25, 0.2209], ["Ag", "4c", 0.1027, 0.25, 0.5754], ["Sb", "4c", 0.2165, 0.25, 0.9038]]}}, "values": {"formation_energy_eV_per_atom": -0.241, "energy_above_hull_meV_per_atom": 46, "cohesive_energy_eV_per_atom": 2.62, "band_gap_eV": 0.0, "states_at_fermi_level_per_eV_per_atom": 0.07, "unenhanced_sommerfeld_coefficient_mJ_per_K2_per_mol_of_atoms": 0.16, "density_g_per_cm3": 6.27, "volume_Å3_per_atom": 22.43, "magnetic_order": "none", "formation_energy_with_spin_orbit_eV_per_atom": -0.24, "band_gap_with_spin_orbit_eV": 0.0, "states_at_fermi_level_with_spin_orbit_per_eV_per_atom": 0.07, "dimensions_of_bonding": 3, "is_polar": false, "nearest_neighbours_Å": {"Ag–Sb": 2.8, "Mg–Sb": 2.84}, "neighbours": {"Mg": "5 Sb (1 at 2.84, 2 at 3.12 and 2 at 3.20 Å) and 3 Ag (1 at 2.92 and 2 at 3.06 Å)", "Ag": "4 Sb (1 at 2.80, 1 at 2.88 and 2 at 2.92 Å), 2 Ag at 2.90 Å and 3 Mg (1 at 2.92 and 2 at 3.06 Å)", "Sb": "4 Ag (1 at 2.80, 1 at 2.88 and 2 at 2.92 Å) and 5 Mg (1 at 2.84, 2 at 3.12 and 2 at 3.20 Å)"}, "shortest_distances_of_other_pairs_Å": {"Mg–Mg": 3.86}, "lowest_mixture_of_other_formulas": [{"formula": "Mg3Sb2", "space_group": "Ia-3", "share_of_atoms": 0.556, "formation_energy_eV_per_atom": -0.517, "structure_is_from": "the Materials Project"}, {"formula": "Ag", "share_of_atoms": 0.333}, {"formula": "Sb", "share_of_atoms": 0.111}], "energy_above_that_mixture_meV_per_atom": 46}, "measured": ["Measured on MgAgSb (I-4c2): band gap 0.16 eV (estimate from experiment).", "Measured on MgAgSb (I-4c2): volume 22.27 Å³/atom (diffraction)."], "notes_on_the_results": {"notes": ["Another structure of this formula, one from the Materials Project in space group F-43m, lies 27 meV per atom below the crystal. That structure has a formation energy of −0.268 eV per atom and 23.0 Å³ per atom, and is listed with 3 atoms in its primitive cell. On its own mesh of k-points, that structure's gap is zero in r²SCAN. The Materials Project or the COD lists a sample in that space group.", "The Mg₃Sb₂ in the mixture lies 21 meV per atom below its usual form, which is in space group P-3m1 (COD 1539534).", "Another structure of this formula, a measured one (COD 1543081) in space group I-4c2, lies 24 meV per atom below the crystal.", "No lower state came from starting with parallel spins.", "Its electrons could fill whole bands, but these overlap the next by at least 0.75 eV."]}, "run_times": {"relaxation_and_ground_state": ["The learned potential PET-MAD, first guess at the structure, which DFT may not use (12 atoms): 15 s on 4 vCPUs (Intel Xeon).", "r²SCAN single point, 4 runs (12 atoms): from 14 s (128 k-points, light settings) to 28 s (128 k-points, spin-polarised, light settings) on 4 vCPUs (Intel Xeon), summing to 85 s.", "r²SCAN single point (12 atoms, 350 k-points): 11 s on 16 vCPUs (Intel Xeon).", "r²SCAN relaxation (12 atoms, 160 k-points, 6 steps): 16 s on 16 vCPUs (Intel Xeon).", "r²SCAN single point with band energies (12 atoms, 168 k-points, bands at 170 k-points): 17 s on 16 vCPUs (Intel Xeon).", "r²SCAN single point with density of states (12 atoms, 72 k-points, 576-point k-mesh for the density of states): 19 s on 16 vCPUs (Intel Xeon).", "r²SCAN+SOC single point with density of states (12 atoms, 72 k-points, 576-point k-mesh for the density of states): 45 s on 16 vCPUs (Intel Xeon).", "Together these used 35 vCPU-minutes."]}}